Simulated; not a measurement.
{"formula": "LuRuO4", "space_group": "P2_1/c", "property": "electronic permittivity and Born charges", "method": {"name": "HSE06 perturbation theory, with the ions held, on the structure from r²SCAN, in its magnetic order", "program": "dft", "known_error": "In our tests of HSE06 on 15 magnetic insulators, beside four in which it gave no value or didn't finish, the electronic permittivity was typically 6% from the measured one, and no crystal's mean error was much over 10%, except in two compounds of Eu, whose values were 20 and 51% too high, but no tested crystal had a moment on a 4d or 5d metal."}, "notes": ["The indices and the reflectance, at normal incidence, hold well below the gap and above the vibrations, and the polarisability is by Clausius and Mossotti's relation. A single permittivity is a mean over directions, and the single index and the reflectance follow from the mean electronic permittivity. The principal indices are listed lowest first, and the birefringence is their spread.", "Tensors have x along a and y in the plane of a and b, and a Born tensor is that of the atom at its site's listed position, with a row for each direction of the field. An element's sites are numbered in the structure's order.", "The structure's stability wasn't tested in HSE06.", "The remaining notes are on the crystal's structure and ground state.", "r²SCAN can choose the wrong magnetic order, or give one to a crystal that really has none."], "caution": "Some of these results are doubtful; see the notes after them.", "structure": {"cell": {"a": 7.408, "b": 5.214, "c": 7.298, "beta": 98.72}, "sites": [["Lu", "4e", 0.1527, 0.2176, 0.3892], ["Ru", "4e", 0.337, 0.729, 0.1959], ["O", "4e", 0.1078, 0.5205, 0.176], ["O", "4e", 0.1874, 0.0128, 0.1174], ["O", "4e", 0.3296, 0.6255, 0.9416], ["O", "4e", 0.4341, 0.1025, 0.8055]], "relaxed_in": "r²SCAN", "starting_structure": "a guess, made by putting other elements into another crystal's structure, and relaxing or resizing it with learned potentials"}, "values": {"electronic_permittivity": 7.29, "refractive_index": 2.7, "principal_refractive_indices": [2.524, 2.763, 2.802], "birefringence": 0.278, "reflectance_below_the_gap": 0.211, "electronic_polarisability_Å3_per_formula_unit": 11.3, "electronic_permittivity_tensor": [[6.4, 0, 0.21], [0, 7.63, 0], [0.21, 0, 7.82]], "born_charges_e": [{"site": "Lu", "mean": 4.3, "tensor": [[4.58, 0.64, 0.18], [-0.13, 4.58, 0.28], [0.21, -0.07, 3.74]]}, {"site": "Ru", "mean": 7.25, "tensor": [[5.84, -0.95, 0.17], [0.94, 7.4, -0.58], [0.01, 1.74, 8.52]]}, {"site": "O1", "mean": -2.94, "tensor": [[-4.02, -0.27, -0.45], [-0.83, -2.81, 0.02], [-0.44, 0.13, -2.0]]}, {"site": "O2", "mean": -2.73, "tensor": [[-2.32, 1.34, -0.44], [1.3, -3.43, 0.77], [-0.34, 0.7, -2.44]]}, {"site": "O3", "mean": -3.11, "tensor": [[-1.07, -0.54, 0.75], [-0.48, -1.92, -0.31], [0.54, 0.14, -6.34]]}, {"site": "O4", "mean": -2.77, "tensor": [[-3.0, -1.42, -0.2], [-1.99, -3.81, -0.96], [0.03, -0.76, -1.48]]}]}, "ground_state": {"method": "r²SCAN", "program": "dft", "energy_above_hull_meV_per_atom": 0, "magnetic_order": "antiferromagnetic"}, "notes_on_the_results": {"notes": ["Where the gap without exact exchange is narrow or closed, as it is here, HSE06's electronic permittivity can be far off.", "The remaining notes are on the crystal's structure and ground state.", "Without a U, the gap in r²SCAN of a compound with moments on an open d shell can be several times too narrow.", "The ground state leaves out spin–orbit coupling, which is strong on Ru, and can change or remove the moments, and with them the order and any gap."]}, "run_times": {"this_property": ["HSE06 single point (48 atoms, 18 k-points, spin-polarised): 4.0 min on 16 vCPUs (Intel Xeon).", "HSE06 DFPT permittivity and Born charges with their ground state (48 atoms, 18 k-points, further k-points of its own for the field's response, spin-polarised): 1.7 h on 32 vCPUs (Intel Xeon).", "Together these used 56 vCPU-hours."]}}